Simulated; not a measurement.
{"formula": "YAg3Al2", "space_group": "Cmcm", "property": "electric field gradients and quadrupole couplings", "method": {"name": "r²SCAN", "program": "dft", "known_error": "In our tests on 74 crystals, 83 quadrupole couplings of various elements lay typically 10% from the measured ones, and within 25% four times in five, though small ones can be far off."}, "notes": ["The gradients are for atoms at rest. Vzz is the tensor's principal value of largest size. A coupling is the size of eQVzz/h, for the isotope's tabulated quadrupole moment Q (Stone, IAEA, INDC(NDS)-0833, 2021). A site's number counts its element's sites in the structure's order."], "caution": "Some of these results are doubtful; see the notes after them.", "values": {"sites": {"Y": {"Vzz_1e21_V_per_m2": 1.47, "asymmetry": 0.72}, "Ag1": {"Vzz_1e21_V_per_m2": 6.66, "asymmetry": 0.2}, "Ag2": {"Vzz_1e21_V_per_m2": -4.96, "asymmetry": 0.25}, "Al": {"Vzz_1e21_V_per_m2": -0.88, "asymmetry": 0.62, "Vzz_axis": "along a", "isotope": "27Al", "quadrupole_coupling_size_MHz": 3.1, "highest_NQR_line_MHz": 0.873}}}, "structure": {"cell": {"a": 9.877, "b": 8.474, "c": 5.55}, "sites": [["Y", "4c", 0, 0.1528, 0.25], ["Ag", "4c", 0, 0.5152, 0.25], ["Ag", "8g", 0.1623, 0.779, 0.25], ["Al", "8e", 0.2727, 0, 0]], "relaxed_in": "r²SCAN", "starting_structure": "a guess, made by putting other elements into a known structure and scaling its cell"}, "ground_state": {"method": "r²SCAN", "program": "dft", "energy_above_hull_meV_per_atom": 105, "magnetic_order": "none"}, "notes_on_the_results": {"notes": ["By Löwdin's projections, Al's p orbital along the axis of Vzz holds 1.01 electrons, and the two across it 0.88 each on average. These counts move charge from anions to cations, so they compare only between sites with like neighbours, and to about 0.03 electron. In our tests an imbalance of under 0.2 electron followed the gradient poorly.", "At Y, Ag1 and Ag2, a coarser mesh of k-points may change the gradient by up to a quarter, or by 0.04 × 10²¹ V/m² where it is small.", "The remaining notes are on the crystal's structure and ground state.", "Another structure of this formula, one built by analogy with a form of CeAg₃Al₂, in space group Cmmm, lies 89 meV per atom below the crystal."]}, "run_times": {"this_property": ["r²SCAN single point with electric field gradients, 2 runs (12 atoms): 10 s (420 k-points) and 24 s (900 k-points) on 16 vCPUs (Intel Xeon).", "r²SCAN single point (12 atoms, 420 k-points): 13 s on 16 vCPUs (Intel Xeon).", "Together these used 13 vCPU-minutes."]}}